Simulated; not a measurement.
{"formula": "Rb2ScIO6", "space_group": "R-3m", "property": "refractive index and optical absorption", "method": {"name": "r²SCAN by independent particles, moved to HSE06's gap, without excitons, local fields, phonons or spin–orbit coupling", "program": "dft", "known_error": "In our tests on 54 crystals with direct gaps over 1.2 eV, it missed the refractive index measured below the gap by 3% on average, while Abbe numbers were about a quarter too high, and absorption near the edge was often only half the measured."}, "notes": ["If p, d or f levels of I form a band edge, spin–orbit coupling mixes them, which can brighten a weak or forbidden transition, though not one that parity forbids.", "The onsets share the error of HSE06's gap. In our tests on 150 semiconductors to which it gave 1 to 4 eV, HSE06 missed the measured gap by 0.3 eV on average, and was up to about 1 eV too narrow in ionic ones.", "The remaining notes are on the crystal's structure and ground state.", "The gap in r²SCAN is typically 20 to 30% too narrow, by our tests."], "structure": {"cell": {"a": 5.962, "c": 28.749}, "sites": [["Rb", "6c", 0, 0, 0.1312], ["Rb", "6c", 0, 0, 0.2761], ["Sc", "6c", 0, 0, 0.4019], ["I", "3a", 0, 0, 0], ["I", "3b", 0, 0, 0.5], ["O", "18h", 0.1419, 0.8581, 0.4589], ["O", "18h", 0.1514, 0.8486, 0.0371]], "relaxed_in": "r²SCAN", "starting_structure": "a calculated one from the Alexandria database"}, "values": {"refractive_index_at_long_wavelengths": 1.84, "electronic_permittivity": 3.37, "refractive_index_at_589_nm": 1.87, "refractive_index_at_589_nm_by_polarisation": {"across c": 1.85, "along c": 1.91}, "birefringence_at_long_wavelengths": 0.053, "birefringence_at_589_nm": 0.059, "abbe_number": 37, "onset_of_direct_absorption_at_1_per_μm_eV": 4.32, "onset_above_band_gap_eV": 0.62, "onset_of_direct_absorption_at_10_per_μm_eV": 4.65, "direct_absorption_at_589_nm_per_μm": 0, "efficiency_of_an_ideal_solar_cell_0.5_μm_thick_by_direct_absorption_percent": 0.0}, "ground_state": {"method": "r²SCAN", "program": "dft", "energy_above_hull_meV_per_atom": 15, "magnetic_order": "none"}, "notes_on_the_results": {"notes": ["Every transition is moved up by 1.18 eV, which makes the least direct gap 3.70 eV, as in HSE06. That is also its band gap.", "The transition across r²SCAN's least direct gap, at Γ, is forbidden or nearly so: its Kane energy 2|p|²/m is under 0.01 eV. The first transition at that point whose mean Kane energy is 1 eV or more lies 1.59 eV higher.", "Direct absorption that is under 1 per μm, but can still matter in a thick piece, begins at the least direct gap of 3.70 eV.", "The polarisations' onsets lie close together: their spread, from where one reaches 1 per μm to where all do, is 0.02 eV.", "Up to 11 eV, the mean ε₂, smoothed by 0.1 eV, has 5 peaks, of which the lowest in energy and the most prominent are 0.76 at 4.6 eV, 3.0 at 6.8 eV, 2.8 at 8.0 eV and 8.5 at 10.6 eV."]}, "run_times": {"this_property": ["HSE06 single point (20 atoms, 32 k-points): 24 s on 16 vCPUs (Intel Xeon).", "r²SCAN single point with independent-particle optics (20 atoms, 64 k-points, 155 bands, k·p interpolation between the k-points): 68 s on 4 vCPUs (Intel Xeon).", "r²SCAN single point with independent-particle optics (20 atoms, 64 k-points, 1 k-point for the optics, 43 empty bands): 19 s on 4 vCPUs (Intel Xeon).", "Together these used 12 vCPU-minutes."]}}